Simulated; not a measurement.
{"formula": "Y3In2Ga3O12", "space_group": "Ia-3d", "property": "relaxed structure and formation energy", "method": {"name": "r²SCAN", "program": "dft", "known_error": "On oxides and halides in our tests, it missed measured formation enthalpies by 0.07 eV per atom and volumes by 1% on average. Its competing phases and elements may have used any of our builds. Put on one zero, their energies agreed within 0.13 meV per atom in nine of ten, but about one magnetic run in fifty ended in another state."}, "notes": ["A learned potential took the relaxation's first steps, and DFT finished it. No distortion of lower symmetry was looked for, except any that an order of spins or orbitals brings, so the crystal may be unstable against one.", "The hull is built from a list of measured and predicted phases of these elements, in the same method. Most of those were relaxed by a learned potential and then loosely by DFT, which in a few left the potential's cell as it was.", "In our tests the cohesive energies of 22 transition metals missed by 0.4 eV per atom on average, and a compound carries its elements' errors in proportion.", "Our list of phases has no other structure of this formula, so none was compared.", "The relaxed crystal is itself among the listed phases, one from the Materials Project.", "The gap in r²SCAN is typically 20 to 30% too narrow, by our tests."], "values": {"formation_energy_eV_per_atom": -2.744, "energy_above_hull_meV_per_atom": 0, "cohesive_energy_eV_per_atom": 5.73, "band_gap_eV": 3.53, "gap_is_direct": true, "least_direct_gap_eV": 3.53, "density_g_per_cm3": 5.98, "volume_Å3_per_atom": 12.46, "magnetic_order": "none", "dimensions_of_bonding": 3, "is_polar": false, "nearest_neighbours_Å": {"Ga–O": 1.85, "In–O": 2.15, "Y–O": 2.38}, "neighbours": {"Y": "8 O (4 at 2.38 and 4 at 2.44 Å)", "In": "6 O at 2.15 Å [InO₆ octahedron, angles 83 to 97°]", "Ga": "4 O at 1.85 Å [GaO₄ tetrahedron, angles 98 to 116°]", "O": "1 Ga at 1.85 Å, 1 In at 2.15 Å and 2 Y at 2.38 and 2.44 Å"}, "shortest_distances_of_other_pairs_Å": {"Y–Ga": 3.15, "Y–In": 3.52, "In–Ga": 3.52, "Y–Y": 3.85, "Ga–Ga": 3.85}, "lowest_mixture_of_other_formulas": [{"formula": "Y3Ga5O12", "space_group": "Ia-3d", "share_of_atoms": 0.6, "formation_energy_eV_per_atom": -2.82, "structure_is_from": "the Materials Project"}, {"formula": "In2O3", "space_group": "Ia-3", "share_of_atoms": 0.25, "formation_energy_eV_per_atom": -1.851, "structure_is_from": "the Materials Project"}, {"formula": "Y2O3", "space_group": "Ia-3", "share_of_atoms": 0.15, "formation_energy_eV_per_atom": -3.871, "structure_is_from": "the Materials Project"}], "energy_above_that_mixture_meV_per_atom": -9}, "measured": ["Measured on Y3In2Ga3O12 (Ia-3d): band gap 4.96 eV (powder, Cr3+-doped phosphor host)."], "structure": {"cell": {"a": 12.585}, "sites": [["Y", "24c", 0.125, 0, 0.25], ["In", "16a", 0, 0, 0], ["Ga", "24d", 0.375, 0, 0.25], ["O", "96h", 0.0281, 0.0605, 0.6573]], "relaxed_in": "r²SCAN", "before_relaxation": {"source": "a calculated one from the Materials Project", "space_group": "Ia-3d", "cell": {"a": 12.731}, "sites": [["Y", "24c", 0.125, 0, 0.25], ["In", "16a", 0, 0, 0], ["Ga", "24d", 0.375, 0, 0.25], ["O", "96h", 0.0276, 0.0605, 0.6575]]}}, "notes_on_the_results": {"notes": ["Through its 8 O, Y shares edges with 4 Y, 4 In and 2 Ga, and corners with 4 Ga. Through its 6 O, In shares edges with 6 Y, and corners with 6 Ga. Through its 4 O, Ga shares edges with 2 Y, and corners with 4 Y and 4 In.", "The formation energy is relative to hcp Y (ferromagnetic in r²SCAN, unlike the real metal; the moments lower that metal by about 40 meV per Y atom), tetragonal In, α-Ga and O₂ molecules.", "No moments survive from a start with parallel spins.", "The band gap is direct, at Γ."]}, "run_times": {"relaxation_and_ground_state": ["The learned potential PET-MAD, first guess at the structure, which DFT may not use (80 atoms): 21 s on 4 vCPUs (AMD EPYC).", "r²SCAN single point (80 atoms, 3×3×3 k-mesh, spin-polarised): 1.7 min on 4 vCPUs (Intel Xeon Platinum 8488C).", "r²SCAN single point (80 atoms, 4×4×4 k-mesh): 3 s on one H100 GPU.", "r²SCAN relaxation (80 atoms, 3×3×3 k-mesh, 4 steps): 28 s on 16 vCPUs (Intel Xeon).", "r²SCAN single point with band energies, 2 runs (80 atoms, 3×3×3 k-mesh): 14 s (bands at 2 k-points) and 33 s (bands at 8 k-points) on 16 vCPUs (Intel Xeon).", "Together these used 28 vCPU-minutes and 3 s of an H100."]}}